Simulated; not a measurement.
{"formula": "SrPtIn5", "space_group": "P4/mmm", "property": "relaxed structure and formation energy", "method": {"name": "r²SCAN", "program": "dft", "known_error": "On alloys and other crystals with few anions or none in our tests, it missed measured formation enthalpies by 0.05 eV per atom and volumes by 1.5% on average. Its competing phases and elements may have used any of our builds. Put on one zero, their energies agreed within 0.13 meV per atom in nine of ten, but about one magnetic run in fifty ended in another state."}, "notes": ["A learned potential took the relaxation's first steps, and DFT finished it. No distortion of lower symmetry was looked for, except any that an order of spins or orbitals brings, so the crystal may be unstable against one.", "The values with spin–orbit coupling rest on a further run, with no atom moved. All the others leave it out.", "The hull is built from a list of measured and predicted phases of these elements, in the same method. Most of those were relaxed by a learned potential and then loosely by DFT, which in a few left the potential's cell as it was.", "In our tests the cohesive energies of 22 transition metals missed by 0.4 eV per atom on average, and a compound carries its elements' errors in proportion.", "The states at the Fermi level are averaged over about 0.1 eV.", "A label such as In1 counts that element's sites, in the structure's order.", "The formation energy is relative to fcc Sr (ferromagnetic in r²SCAN, unlike the real metal; the moments lower that metal by about 8 meV per Sr atom), fcc Pt and tetragonal In.", "Our list of phases has no other structure of this formula, so none was compared."], "values": {"formation_energy_eV_per_atom": -0.497, "energy_above_hull_meV_per_atom": 43, "cohesive_energy_eV_per_atom": 3.28, "band_gap_eV": 0.0, "states_at_fermi_level_per_eV_per_atom": 0.33, "unenhanced_sommerfeld_coefficient_mJ_per_K2_per_mol_of_atoms": 0.78, "density_g_per_cm3": 8.18, "volume_Å3_per_atom": 24.86, "magnetic_order": "none", "formation_energy_with_spin_orbit_eV_per_atom": -0.491, "band_gap_with_spin_orbit_eV": 0.0, "states_at_fermi_level_with_spin_orbit_per_eV_per_atom": 0.33, "dimensions_of_bonding": 3, "is_polar": false, "nearest_neighbours_Å": {"Pt–In": 2.82, "In–In": 3.0, "Sr–In": 3.33}, "neighbours": {"Sr": "12 In (8 at 3.33 and 4 at 3.37 Å)", "Pt": "8 In at 2.82 Å [cube]", "In1": "8 In at 3.33 Å and 4 Sr at 3.37 Å [cuboctahedron]", "In2": "2 Pt at 2.82 Å, 7 In (1 at 3.00, 2 at 3.33 and 4 at 3.37 Å) and 2 Sr at 3.33 Å"}, "shortest_distances_of_other_pairs_Å": {"Sr–Pt": 3.82}, "lowest_mixture_of_other_formulas": [{"formula": "SrPtIn4", "space_group": "Cmcm", "share_of_atoms": 0.429, "formation_energy_eV_per_atom": -0.616, "structure_is_from": "the Materials Project"}, {"formula": "SrIn4", "space_group": "I4/mmm", "share_of_atoms": 0.357, "formation_energy_eV_per_atom": -0.407, "structure_is_from": "the Materials Project"}, {"formula": "PtIn2", "space_group": "Fm-3m", "share_of_atoms": 0.214, "formation_energy_eV_per_atom": -0.608, "structure_is_from": "the Materials Project"}], "energy_above_that_mixture_meV_per_atom": 43}, "structure": {"cell": {"a": 4.772, "c": 7.642}, "sites": [["Sr", "1a", 0, 0, 0], ["Pt", "1b", 0, 0, 0.5], ["In", "1c", 0.5, 0.5, 0], ["In", "4i", 0, 0.5, 0.304]], "relaxed_in": "r²SCAN", "before_relaxation": {"source": "a calculated one from the Alexandria database", "space_group": "P4/mmm", "cell": {"a": 4.814, "c": 7.726}, "sites": [["Sr", "1a", 0, 0, 0], ["Pt", "1b", 0, 0, 0.5], ["In", "1c", 0.5, 0.5, 0], ["In", "4i", 0, 0.5, 0.3029]]}}, "notes_on_the_results": {"notes": ["The relaxed crystal is itself among the listed phases, one from Alexandria.", "No moments survive from a start with parallel spins."]}, "run_times": {"relaxation_and_ground_state": ["The learned potential PET-MAD, first guess at the structure, which DFT may not use (7 atoms): 14 s on 4 vCPUs (AMD EPYC).", "r²SCAN single point, 4 runs (7 atoms): from 7 s (192 k-points, light settings) to 13 s (512 k-points) on 4 vCPUs (AMD EPYC), summing to 38 s.", "r²SCAN relaxation (7 atoms, 216 k-points, 5 steps): 14 s on 4 vCPUs (AMD EPYC).", "r²SCAN single point with band energies (7 atoms, 256 k-points, bands at 144 k-points): 15 s on 4 vCPUs (AMD EPYC).", "r²SCAN single point with density of states (7 atoms, 108 k-points, 864-point k-mesh for the density of states): 10 s on 4 vCPUs (AMD EPYC).", "r²SCAN+SOC single point with density of states (7 atoms, 108 k-points, 864-point k-mesh for the density of states): 18 s on 16 vCPUs (AMD EPYC).", "Together these used 11 vCPU-minutes."]}}